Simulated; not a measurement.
{"formula": "TlFeBr5", "space_group": "P-1", "property": "effective masses", "method": {"name": "r²SCAN+U+rVV10 without spin–orbit coupling or phonons, as the bare bands' conductivity masses, averaged over each edge's carriers at 300 K", "program": "The DFT code and BoltzTraP2 26.3.1"}, "notes": ["A carrier's mass is the harmonic mean over directions.", "The distance to the next band is the least at one k-point, among the states within 0.1 eV of the edge.", "Spin–orbit coupling on its heavy atoms can change the masses markedly.", "The moments are held in their order, which a real crystal may have lost at 300 K. Another order, even of nearly the same energy, can halve or double a heavy mass.", "These masses can depend strongly on the U, and with the same U two codes differed by a quarter in one of our tests. Real carriers in such a crystal may hop as small polarons, which are left out.", "The remaining notes are on the crystal's structure and ground state.", "In our tests on five chlorides and bromides, the gap in r²SCAN with a U was up to 1.5 eV too narrow.", "r²SCAN+U+rVV10 can choose the wrong magnetic order, or give one to a crystal that really has none."], "caution": "Some of these results are doubtful; see the notes after them.", "structure": {"cell": {"a": 7.38, "b": 7.673, "c": 9.416, "alpha": 98.08, "beta": 105.69, "gamma": 104.62}, "sites": [["Tl", "1a", 0, 0, 0], ["Tl", "1g", 0, 0.5, 0.5], ["Fe", "2i", 0.49, 0.1805, 0.7714], ["Br", "2i", 0.1104, 0.1993, 0.2635], ["Br", "2i", 0.1564, 0.7187, 0.146], ["Br", "2i", 0.3636, 0.8845, 0.6185], ["Br", "2i", 0.3952, 0.214, 0.9933], ["Br", "2i", 0.4005, 0.3992, 0.6414]], "relaxed_in": "r²SCAN+U+rVV10 (U = 2.5 eV on Fe)", "starting_structure": "a calculated one from the Alexandria database"}, "values": {"electron_mass_mₑ": 3.3, "electron_masses_by_direction_mₑ": {"at 10° from [011]": 2.0, "at 25° from the normal to the bc plane": 3.0, "at 22° from [110]": 16}, "electron_density_of_states_mass_mₑ": 3.1, "effective_density_of_conduction_states_at_300_K_per_cm3": 1.4e+20, "distance_to_the_next_conduction_band_of_its_spin_eV": 0.26, "hole_mass_mₑ": 5.3, "hole_masses_by_direction_mₑ": {"at 18° from [110]": 3.4, "at 21° from [1−11]": 6.3, "at 16° from the normal to the ab plane": 8.9}, "hole_density_of_states_mass_mₑ": 4.9, "effective_density_of_valence_states_at_300_K_per_cm3": 2.7e+20, "distance_to_the_next_valence_band_of_its_spin_eV": 0.0}, "ground_state": {"method": "r²SCAN+U+rVV10", "program": "dft", "energy_above_hull_meV_per_atom": 71, "magnetic_order": "antiferromagnetic"}, "notes_on_the_results": {"notes": ["The magnetic cell is twice as large as the crystal's primitive cell. That folds the bands, so the next band can be the same one, brought from another wavevector.", "The remaining notes are on the crystal's structure and ground state.", "The crystal's relaxation moved far from the starting structure."], "on_the_method": {"known_error": "We have no test on magnets or on bands as narrow as its electrons' and holes', whose masses depend strongly on the functional and the U, and whose real carriers often hop as small polarons."}}, "run_times": {"this_property": ["r²SCAN+U+rVV10 single point with band energies, 5 runs (28 atoms, 40 k-points, spin-polarised): from 80 s (bands at 38 k-points) to 8.4 min (bands at 320 k-points) on 16 vCPUs (Intel Xeon), summing to 21 min.", "BoltzTraP2, band interpolation and Boltzmann transport (28 atoms, 28 bands, 349 irreducible k-points): 6 s on 4 vCPUs (AMD EPYC).", "Together these used 5.7 vCPU-hours."]}}